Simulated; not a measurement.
{"formula": "C13H15Cl2NO3Ru", "space_group": "P-1", "property": "Mössbauer parameters", "of": {"nucleus": "99Ru"}, "method": {"name": "r²SCAN+rVV10", "program": "dft", "known_error": "In our tests its isomer shifts missed 11 measured ones by 0.06 mm/s on average, of a range of 1.9."}, "notes": ["The parameters are for atoms at rest. Velocities are for the γ ray of 89.4 keV. The coupling is eQVzz, for the excited level's tabulated quadrupole moment Q of +231 mb (Stone, IAEA, INDC(NDS)-0833, 2021).", "The isomer shift is against Ru metal, from the density at the nucleus by a straight line that is fitted to the measured shifts of 11 sites. Four of those are complex ions, which we calculated in salts of our own choice. We haven't compared this nucleus's calculated couplings with measured ones.", "The remaining notes are on the crystal's structure and ground state.", "In a crystal of molecules, the gap in r²SCAN+rVV10 was typically 35 to 45% narrower than by G₀W₀ in our tests."], "structure": {"cell": {"a": 7.943, "b": 8.362, "c": 11.314, "alpha": 84.5, "beta": 80.72, "gamma": 76.08}, "sites": [["N", "2i", 0.2216, 0.0315, 0.1288], ["H", "2i", -0.0226, 0.2078, 0.2876], ["H", "2i", 0.0336, 0.3374, 0.4605], ["H", "2i", 0.0958, 0.1043, 0.7196], ["H", "2i", 0.1197, 0.4958, 0.0444], ["H", "2i", 0.1223, 0.2596, 0.8881], ["H", "2i", 0.1, 0.0867, 0.1063], ["H", "2i", 0.1746, 0.8093, 0.3845], ["H", "2i", 0.2661, 0.6393, 0.8153], ["H", "2i", 0.2526, 0.4783, 0.647], ["H", "2i", 0.3136, 0.0545, 0.059], ["H", "2i", 0.3432, 0.4495, 0.8267], ["H", "2i", 0.381, 0.4117, 0.1471], ["H", "2i", 0.4074, 0.572, 0.3185], ["H", "2i", 0.4177, 0.8766, 0.6203], ["H", "2i", 0.4726, 1.0029, 0.7972], ["Ru", "2i", 0.2327, 0.7707, 0.1254], ["C", "2i", 0.0023, 0.7841, 0.2577], ["C", "2i", 0.0127, 0.3045, 0.8384], ["C", "2i", 0.1233, 0.5564, 0.1241], ["C", "2i", 0.1095, 0.1867, 0.3092], ["C", "2i", 0.141, 0.2588, 0.4066], ["C", "2i", 0.1538, 0.7353, 0.317], ["C", "2i", 0.2498, 0.0953, 0.235], ["C", "2i", 0.2724, 0.5087, 0.1822], ["C", "2i", 0.2875, 0.5987, 0.2792], ["C", "2i", 0.312, 0.2371, 0.4312], ["C", "2i", 0.354, 0.3202, 0.5289], ["C", "2i", 0.4203, 0.0692, 0.2611], ["C", "2i", 0.4505, 0.1394, 0.3589], ["O", "2i", 0.2183, 0.4321, 0.5787], ["O", "2i", 0.2909, 0.5387, 0.7724], ["O", "2i", 0.4989, 0.2897, 0.5599], ["Cl", "2i", 0.1915, 0.8568, 0.9176], ["Cl", "2i", 0.4564, 0.2487, 0.9434]], "relaxed_in": "r²SCAN+rVV10", "starting_structure": "a measured one from the Crystallography Open Database"}, "values": {"sites": {"Ru": {"isomer_shift_mm_per_s": -0.65, "quadrupole_coupling_mm_per_s": 0.66, "Vzz_1e21_V_per_m2": 8.51, "asymmetry": 0.41, "Vzz_axis": "at 38° to its shortest bond (to C)"}}}, "ground_state": {"method": "r²SCAN+rVV10", "program": "dft", "energy_above_hull_meV_per_atom": 167, "magnetic_order": "none"}, "notes_on_the_results": {"notes": ["By Löwdin's projections, Ru's d orbitals hold 6.92 electrons, and dxy + dx²−y² − (dxz + dyz)/2 − dz² is +0.41, with z along the axis of Vzz. These counts move charge from anions to cations, so they compare only between sites with like neighbours, and to about 0.03 electron. A positive imbalance makes Vzz more positive, but uneven p orbitals, which aren't counted, often outweigh it.", "The remaining notes are on the crystal's structure and ground state.", "Its volume ends 7% smaller than in the measured structure from which it began. The calculation leaves out thermal and zero-point expansion."]}, "run_times": {"this_property": ["r²SCAN+rVV10 single point with electric field gradients (70 atoms, 60 k-points): 45 s on 16 vCPUs (Intel Xeon).", "r²SCAN+rVV10 single point (70 atoms, 60 k-points): 92 s on 16 vCPUs (Intel Xeon).", "Together these used 37 vCPU-minutes."]}}